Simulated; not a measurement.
{"formula": "BaYAgSe3", "space_group": "Cmcm", "property": "Seebeck coefficient against doping and temperature", "of": {"carriers": "electrons"}, "method": {"name": "Boltzmann equation at a constant relaxation time, on r²SCAN's bands with spin–orbit coupling and without rVV10", "program": "The DFT code and BoltzTraP2 26.3.1", "known_error": "In our only tests with gaps over 1 eV in r²SCAN, on three oxides and TiCoSb, whose gaps reach 2.2 eV, it fell short of all 14 measured coefficients, typically by a third. Our checks add no k-points between the lines that a note describes, so a value can occasionally be off by several times what they show, above all where many bands cross near an edge, as in a supercell."}, "notes": ["Each mass is that of one parabolic band with as many electrons and the same conductivity or Seebeck coefficient.", "The values without an axis are for grains of all orientations side by side.", "While one sign of carrier conducts, the coefficient depends on how the relaxation time changes with energy, and not on its length. The second set of values has scattering in proportion to the density of states, which in doped crystals missed measurements by more, nearly always falling short, and sometimes had the wrong sign.", "The highest power factor is sought among the dopings of 10¹⁷ to 10²¹ per cm³ that give the coefficient the carriers' own sign, and leave the Fermi level within 0.5 eV of the gap.", "Doping only moves the Fermi level in the static crystal's bands, which is crude at 10²¹ per cm³. Phonon drag and polarons are left out, and whether the crystal can be so doped or so heated isn't calculated.", "The remaining notes are on the crystal's structure and ground state.", "r²SCAN+rVV10 puts Cu's and Ag's filled d levels too high, so such a compound's gap is typically 0.6 to 1.1 eV too narrow, and can close."], "values": {"net_doping_per_cm3": [1e+18, 1e+19, 1e+20, 1e+21], "seebeck_coefficient_microvolt_per_K": {"300 K": [-457, -263, -100, -27], "600 K": [-550, -354, -170, -52], "900 K": [-606, -409, -219, -73]}, "seebeck_coefficient_with_scattering_by_density_of_states_microvolt_per_K": {"300 K": [-410, -218, -67, -7], "600 K": [-499, -302, -124, -21], "900 K": [-550, -353, -166, -36]}, "seebeck_coefficient_by_axis_microvolt_per_K": {"a": {"300 K": [-459, -265, -102, -31], "600 K": [-554, -358, -175, -60], "900 K": [-613, -416, -226, -84]}, "b": {"300 K": [-459, -265, -101, -14], "600 K": [-551, -354, -169, -30], "900 K": [-600, -403, -211, -45]}, "c": {"300 K": [-451, -256, -93, -26], "600 K": [-539, -342, -159, -44], "900 K": [-592, -395, -205, -61]}}, "conductivity_over_relaxation_time_1e18_per_ohm_m_s": {"300 K": [0.041, 0.41, 4.0, 34], "600 K": [0.04, 0.4, 3.9, 33], "900 K": [0.038, 0.38, 3.8, 32]}, "conductivity_over_relaxation_time_by_axis_1e18_per_ohm_m_s": {"a": {"300 K": [0.07, 0.7, 6.9, 65], "600 K": [0.069, 0.69, 6.8, 65], "900 K": [0.068, 0.68, 6.8, 64]}, "b": {"300 K": [0.028, 0.28, 2.8, 21], "600 K": [0.028, 0.28, 2.7, 20], "900 K": [0.026, 0.26, 2.6, 18]}, "c": {"300 K": [0.025, 0.25, 2.3, 16], "600 K": [0.023, 0.23, 2.1, 15], "900 K": [0.021, 0.21, 2.0, 14]}}, "undoped_seebeck_coefficient_microvolt_per_K": {"900 K": -132}, "undoped_seebeck_coefficient_with_scattering_by_density_of_states_microvolt_per_K": {"900 K": -236}, "undoped_seebeck_coefficient_by_axis_microvolt_per_K": {"a": {"900 K": -297}, "b": {"900 K": -147}, "c": {"900 K": 226}}, "undoped_conductivity_over_relaxation_time_1e18_per_ohm_m_s": {"900 K": 0.00029}, "undoped_conductivity_over_relaxation_time_by_axis_1e18_per_ohm_m_s": {"a": {"900 K": 0.00045}, "b": {"900 K": 0.0002}, "c": {"900 K": 0.00022}}, "undoped_carriers_of_each_sign_per_cm3": {"900 K": 4300000000000000.0}, "fermi_level_above_the_conduction_band_bottom_eV": {"300 K": [-0.07, -0.01, 0.1, 0.41], "600 K": [-0.2, -0.08, 0.07, 0.41], "900 K": [-0.35, -0.17, 0.03, 0.39]}, "conductivity_mass_in_electron_masses": {"300 K": [0.69, 0.69, 0.71, 0.83], "600 K": [0.71, 0.71, 0.72, 0.85], "900 K": [0.74, 0.74, 0.75, 0.88]}, "seebeck_mass_in_electron_masses": {"300 K": [0.75, 0.76, 0.78, 0.89], "600 K": [0.78, 0.78, 0.79, 0.87], "900 K": [0.8, 0.8, 0.81, 0.84]}, "highest_power_factor_over_relaxation_time_1e10_W_per_m_K2_s": {"300 K": 4.1, "600 K": 12, "900 K": 22}, "doping_at_that_power_factor_per_cm3": {"300 K": 6e+19, "600 K": 2e+20, "900 K": 3e+20}, "seebeck_coefficient_at_that_power_factor_microvolt_per_K": {"300 K": -129, "600 K": -127, "900 K": -132}, "gap_of_these_bands_eV": 1.56}, "structure": {"cell": {"a": 4.253, "b": 14.098, "c": 10.678}, "sites": [["Ag", "4c", 0, 0.4682, 0.25], ["Ba", "4c", 0, 0.7503, 0.25], ["Y", "4a", 0, 0, 0], ["Se", "4c", 0, 0.0787, 0.25], ["Se", "8f", 0, 0.3629, 0.0494]], "relaxed_in": "r²SCAN+rVV10", "starting_structure": "a measured one from the Crystallography Open Database"}, "ground_state": {"method": "r²SCAN+rVV10", "program": "dft", "energy_above_hull_meV_per_atom": 0, "magnetic_order": "none"}, "notes_on_the_results": {"notes": ["The bands have a gap of 1.56 eV, against a gap of 1.64 eV without spin–orbit coupling.", "Within 0.3 eV of their bottom, the conduction bands have minima at the zone-boundary point k = (0, 1, 0) (one valley). Here k is in the reciprocal axes of the conventional cell. Valleys with a barrier of under 15 meV between them count as one. Where two bands cross, the interpolation can make the crossing look like a valley.", "The sums count the calculated bands' states within 1.2 eV of the band edges, with BoltzTraP2's limit on the Fermi function's argument (fd._FD_XMAX) set to 60. For the second set, our script finds the mean squared velocity at each energy in bins of 0.005 meV, on up to eight randomly shifted k-meshes.", "BoltzTraP2 interpolated the bands from 354 k-points that symmetry leaves distinct, and misses further points near the edges by about 1 meV. The crystal's lattice planes lie up to 10.7 Å apart, so each k-point near a band edge was put on a line of 12 across the zone, at right angles to those planes. As a check, the sums were repeated with lines of half as many, and with a Fourier series that is smoother from one line to the next, each time with other random shifts. That changes the given tables of Seebeck coefficients and conductivities by 4% or less, with a coefficient's size taken as at least 86 μV/K and at most 500.", "The undoped values hang on the gap, and the coefficient above all on the assumption that electrons and holes have the same relaxation time. At 900 K they hold only for a perfect crystal, since a real one's defects can outnumber so few carriers. At 300 and 600 K so few carriers cross the gap that they aren't given."]}, "run_times": {"this_property": ["r²SCAN single point, 2 runs (12 atoms): 15 s (48 k-points) and 25 s (144 k-points) on 4 vCPUs (AMD EPYC).", "r²SCAN single point with band energies (12 atoms, 48 k-points, bands at 52 k-points): 10 s on 16 vCPUs (AMD EPYC).", "r²SCAN single point with band energies (12 atoms, 48 k-points, bands at 8 k-points): 11 s on 4 vCPUs (AMD EPYC).", "r²SCAN+SOC single point with band energies, 4 runs (12 atoms, 48 k-points): from 26 s (bands at 34 k-points) to 3.5 min (bands at 206 k-points) on 16 vCPUs, summing to 5.5 min.", "BoltzTraP2, band interpolation and Boltzmann transport, 3 runs (12 atoms, 10 bands): from 6 s (354 irreducible k-points) to 8 s (247 irreducible k-points) on 4 vCPUs (AMD EPYC), summing to 22 s.", "BoltzTraP2, band interpolation and search for valleys (12 atoms, 10 bands, 154 irreducible k-points): 3 s on 4 vCPUs (AMD EPYC).", "Together these used 95 vCPU-minutes."]}}